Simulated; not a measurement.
{"formula": "LiTlGe2Cl6", "space_group": "C2/c", "property": "electric field gradients and quadrupole couplings", "method": {"name": "r²SCAN+rVV10", "program": "dft", "known_error": "In our tests on 74 crystals, 83 quadrupole couplings of various elements lay typically 10% from the measured ones, and within 25% four times in five, though small ones can be far off."}, "notes": ["The gradients are for atoms at rest. Vzz is the tensor's principal value of largest size. A coupling is the size of eQVzz/h, for the isotope's tabulated quadrupole moment Q (Stone, IAEA, INDC(NDS)-0833, 2021). A site's number counts its element's sites in the structure's order.", "Spin–orbit coupling is left out, which can move the gradients at and beside Tl. In our tests it moved some heavy elements' by next to nothing, and Bi's in Bi₂Se₃ by over half.", "We haven't compared a gradient at Tl with measurement, so the known error doesn't cover it.", "The remaining notes are on the crystal's structure and ground state.", "Without spin–orbit coupling, the gap in r²SCAN+rVV10 of a halide of Tl or Pb is typically about 10% too narrow.", "With spin–orbit coupling a gap in r²SCAN+rVV10 is usually too narrow, so it needn't be nearer the real one than the gap without."], "structure": {"cell": {"a": 14.178, "b": 9.405, "c": 10.484, "beta": 128.53}, "sites": [["Li", "4e", 0, 0.2438, 0.25], ["Tl", "4e", 0, 0.8099, 0.25], ["Ge", "8f", 0.1996, 0.4639, 0.1365], ["Cl", "8f", 0.0873, 0.3249, 0.5244], ["Cl", "8f", 0.1124, 0.0814, 0.2049], ["Cl", "8f", 0.2039, 0.4308, 0.918]], "relaxed_in": "r²SCAN+rVV10", "starting_structure": "a calculated one from the Alexandria database"}, "values": {"sites": {"Li": {"Vzz_1e21_V_per_m2": -0.079, "asymmetry": 0.11, "isotope": "7Li", "quadrupole_coupling_size_MHz": 0.076, "highest_NQR_line_MHz": 0.038}, "Tl": {"Vzz_1e21_V_per_m2": 8.81, "asymmetry": 0.6}, "Ge": {"Vzz_1e21_V_per_m2": -9.36, "asymmetry": 0.1, "isotope": "73Ge", "quadrupole_coupling_size_MHz": 44.4, "highest_NQR_line_MHz": 7.39}, "Cl1": {"Vzz_1e21_V_per_m2": 12.9, "asymmetry": 0.22, "Vzz_axis": "towards a neighbouring Ge", "isotope": "35Cl", "quadrupole_coupling_size_MHz": 25.4, "highest_NQR_line_MHz": 12.8}, "Cl2": {"Vzz_1e21_V_per_m2": 13.3, "asymmetry": 0.15, "Vzz_axis": "towards a neighbouring Ge", "isotope": "35Cl", "quadrupole_coupling_size_MHz": 26.2, "highest_NQR_line_MHz": 13.1}, "Cl3": {"Vzz_1e21_V_per_m2": 12.7, "asymmetry": 0.15, "Vzz_axis": "towards a neighbouring Ge", "isotope": "35Cl", "quadrupole_coupling_size_MHz": 25.0, "highest_NQR_line_MHz": 12.6}}}, "ground_state": {"method": "r²SCAN+rVV10", "program": "dft", "energy_above_hull_meV_per_atom": 59, "magnetic_order": "none"}, "notes_on_the_results": {"notes": ["By Löwdin's projections, Cl1's p orbital along the axis of Vzz holds 1.63 electrons, and the two across it 1.91 each on average; Cl2's p orbital along the axis of Vzz holds 1.64 electrons, and the two across it 1.90 each on average; Cl3's p orbital along the axis of Vzz holds 1.62 electrons, and the two across it 1.88 each on average. These counts move charge from anions to cations, so they compare only between sites with like neighbours, and to about 0.03 electron. In our tests such counts followed large changes of a gradient, but not always those of about 10%."]}, "run_times": {"this_property": ["r²SCAN+rVV10 single point with electric field gradients (20 atoms, 72 k-points): 14 s on 16 vCPUs (Intel Xeon).", "r²SCAN+rVV10 single point (20 atoms, 72 k-points): 37 s on 16 vCPUs (Intel Xeon).", "Together these used 14 vCPU-minutes."]}}